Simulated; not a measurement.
{"formula": "SrBeGeO4", "space_group": "I-4", "property": "band gap", "method": {"name": "HSE06, without phonons or spin–orbit coupling, but for the values that name the coupling", "program": "dft"}, "notes": ["HSE06's band edges were sought on its k-mesh, at points where the ground state's bands lie at or near their edges, and where its own levels pointed to a narrower gap. So a place that symmetry doesn't fix is usually taken from those bands, and is only rough.", "Coordinates of k are in the reciprocal axes of the conventional cell."], "structure": {"cell": {"a": 5.146, "c": 7.005}, "sites": [["Sr", "2a", 0, 0, 0], ["Be", "2c", 0, 0.5, 0.25], ["Ge", "2b", 0, 0, 0.5], ["O", "8g", 0.1287, 0.2521, 0.361]], "relaxed_in": "r²SCAN", "starting_structure": "a calculated one from the Alexandria database"}, "values": {"band_gap_eV": 6.2, "gap_type": "indirect", "valence_top_at": "near k = (0.13, 0.12, 0)", "conduction_bottom_at": "Γ", "least_direct_gap_eV": 6.24, "least_direct_gap_at": "Γ", "band_gap_with_spin_orbit_eV": 6.19}, "ground_state": {"method": "r²SCAN", "program": "dft", "energy_above_hull_meV_per_atom": 18, "band_gap_eV": 5.09, "magnetic_order": "none"}, "notes_on_the_results": {"notes": ["At their nearest, the two edges' k-points lie 0.22 Å⁻¹ apart.", "The gap with spin–orbit coupling is HSE06's, less the 0.01 eV that the coupling takes from the gap in r²SCAN on this structure."], "on_the_method": {"known_error": "In our tests on 19 crystals other than halides to which it gave over 6 eV, HSE06 missed the measured gap, mostly an edge of absorption, by 0.65 eV on average, and was usually too narrow."}}, "run_times": {"this_property": ["HSE06 single point with band energies (7 atoms, 4×4×4 k-mesh, bands at 1 k-point): 9 s on 16 vCPUs (Intel Xeon).", "r²SCAN+SOC single point with band energies (7 atoms, 5×5×5 k-mesh, with a search for the band edges over many further k-points): 13 s on 16 vCPUs (Intel Xeon).", "Together these used 5.9 vCPU-minutes.", "Of these, the runs added for a study of the band edges with spin–orbit coupling (methods run: r²SCAN+SOC) used 3.5 vCPU-minutes.", "A calculation may also rest on runs that weren't added for it."]}}